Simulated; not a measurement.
{"formula": "Cu6NiGeS8", "space_group": "F-43m", "property": "electric field gradients and quadrupole couplings", "method": {"name": "r²SCAN", "program": "dft", "known_error": "In our tests on 74 crystals, none a known magnet or with a U, 83 quadrupole couplings lay typically 10% from the measured ones, but small ones can be far off, and in four salts with nearly degenerate d orbitals Fe's Mössbauer splittings were mostly 1.6 to 3 times too large."}, "notes": ["The gradients are for atoms at rest. Vzz is the tensor's principal value of largest size. A coupling is the size of eQVzz/h, for the isotope's tabulated quadrupole moment Q (Stone, IAEA, INDC(NDS)-0833, 2021). A site's number counts its element's sites in the structure's order.", "The gradients are those of the magnetic state, whose order, uneven filling of the orbitals or slight distortion can give a site a gradient or an asymmetry that the structure's symmetry forbids. Where it makes a site's atoms differ, the largest is given. An NQR line leaves out the hyperfine field of that order, which would split it.", "The remaining notes are on the crystal's structure and ground state.", "Without a U, r²SCAN can turn an insulating sulfide or selenide with moments into a metal, as r²SCAN did GaV₄S₈ in our tests, though most such metals had no gap in HSE06 either.", "r²SCAN can give a metal moments that are too large, or that the real one lacks, and can choose the wrong order."], "caution": "Some of these results are doubtful; see the notes after them.", "values": {"sites": {"Cu": {"Vzz_1e21_V_per_m2": -1.13, "asymmetry": 0.19, "Vzz_axis": "along ⟨110⟩", "isotope": "63Cu", "quadrupole_coupling_size_MHz": 6.01, "highest_NQR_line_MHz": 3.02}, "Ni": {"Vzz_1e21_V_per_m2": 0.0}, "Ge": {"Vzz_1e21_V_per_m2": 0.0}, "S1": {"Vzz_1e21_V_per_m2": 3.24, "asymmetry": 0.0, "isotope": "33S", "quadrupole_coupling_size_MHz": 5.44, "highest_NQR_line_MHz": 2.72}, "S2": {"Vzz_1e21_V_per_m2": 11.4, "asymmetry": 0.0, "isotope": "33S", "quadrupole_coupling_size_MHz": 19.2, "highest_NQR_line_MHz": 9.58}}}, "structure": {"cell": {"a": 10.378}, "sites": [["Cu", "24f", 0.2424, 0, 0], ["Ni", "4c", 0.25, 0.25, 0.25], ["Ge", "4d", 0.75, 0.75, 0.75], ["S", "16e", 0.1289, 0.1289, 0.1289], ["S", "16e", 0.6249, 0.6249, 0.6249]], "relaxed_in": "r²SCAN", "starting_structure": "a calculated one, made by putting other elements into a structure from the Materials Project or the Crystallography Open Database and relaxing it with the learned potential PET-OMat"}, "ground_state": {"method": "r²SCAN", "program": "dft", "energy_above_hull_meV_per_atom": 12, "magnetic_order": "ferromagnetic", "kind_of_order_is_decided_in_this_method": false}, "notes_on_the_results": {"notes": ["By Löwdin's projections, Cu's d orbitals hold 9.65 electrons, and dxy + dx²−y² − (dxz + dyz)/2 − dz² is −0.05, with z along the axis of Vzz. These counts move charge from anions to cations, so they compare only between sites with like neighbours, and to about 0.03 electron. A positive imbalance makes Vzz more positive, but uneven p orbitals, which aren't counted, often outweigh it.", "At S1 and S2, a coarser mesh of k-points may change the gradient by up to a quarter, or by 0.04 × 10²¹ V/m² where it is small.", "The remaining notes are on the crystal's structure and ground state.", "The magnetic order is undecided, since the lowest states are too close to rank with confidence."]}, "run_times": {"this_property": ["r²SCAN single point with electric field gradients, 3 runs (16 atoms, spin-polarised): from 64 s (9×9×9 k-mesh) to 3.5 min (7×7×7 k-mesh) on 16 vCPUs (AMD EPYC), summing to 7.7 min.", "r²SCAN single point (16 atoms, 1,024 k-points, spin-polarised): 84 s on 16 vCPUs (AMD EPYC).", "Together these used 2.4 vCPU-hours."]}}